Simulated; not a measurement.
{"formula": "HfZrO4", "space_group": "P2_1", "property": "a dopant's or impurity's charge states, levels and formation energy", "of": {"defect": "B on Hf's site"}, "series": ["Guests on Hf's site in HfZrO4 (P2_1)", "B on Hf's site in different crystals"], "results": {"r²SCAN": {"method": {"name": "r²SCAN supercell at one k-point, searched from several starting structures in PBEsol, corrected for its size, and set against HSE06's band edges, with the energies of the states that are stable or nearly so from a larger supercell of 192 atoms", "program": "VASP 6.6.1 for the supercells and the alignment of the band edges, and our DFT code for the host's permittivities, gap in HSE06 and competing phases, with our own scripts for the search, the relaxations and the size correction", "known_error": "As it's run here, 23 levels of single acceptors were 0.20 eV from measured ones on average, or 48% of their mean depth, and mostly too deep. It gave no value for 1 more, which may be the harder ones. The tests of the method as it's run here weren't blind: the calculation, and our rules for which values count, were refined after results on those cases had been seen, though nothing was fitted to them. With earlier builds and no larger supercell, a blind test missed our pass mark on 15 acceptors, whose depths were 0.20 eV from measured ones on average (75% of the mean depth), and mostly too large. Formation energies were checked only for 8 interstitial 3d metals in Si, and were 0.43 eV (16%) from measured ones on average, and mostly too low.", "formation_energies": "They are VASP's, all lowered by 0.24 eV, which is our DFT code's difference from it on single points at a charge of −1, each with its own elements. That is because VASP's PAW files here are lighter. At a charge of +3 the shifted energy still lies about 0.10 eV above our DFT code's."}, "values": {"host_band_gap_in_HSE06_eV": 5.71, "stable_charges": [3, 2, 1, -1], "further_charges_may_be_stable": true, "transition_levels": [{"charges": "+3/+2", "above_valence_band_eV": 0.55, "below_conduction_band_eV": 5.15}, {"charges": "+2/+1", "above_valence_band_eV": 0.76, "below_conduction_band_eV": 4.95}, {"charges": "+1/-1", "above_valence_band_eV": 1.16, "below_conduction_band_eV": 4.55}], "formation_energy_with_fermi_level_at_valence_band_top_eV": {"+3": 4.92, "+2": 5.47, "+1": 6.23, "-1": 8.54}, "formation_energy_with_fermi_level_in_mid_gap_eV": 5.69, "growth_for_these_energies": {"chemical_potentials_from_elements_at_0_K_eV": {"B": 0.0, "Hf": 0.0}}, "unpaired_electrons": {"+3": 0, "+2": 1, "+1": 0, "-1": 0}}, "bader_charges": {"method": "Bader's partition of r²SCAN's density in our DFT code, on VASP's structures and spins, in units of e. They are usually much smaller than formal charges.", "by_the_cell's_charge": {"+3": {"guest": 2.42, "atom_that_it_replaces": 2.74, "nearest_neighbours": [{"element": "O", "count": 4, "mean_charge": -1.18, "in_the_perfect_crystal": -1.36}]}, "+2": {"guest": 2.42, "atom_that_it_replaces": 2.74, "nearest_neighbours": [{"element": "O", "count": 4, "mean_charge": -1.22, "in_the_perfect_crystal": -1.36}]}, "+1": {"guest": 2.42, "atom_that_it_replaces": 2.74, "nearest_neighbours": [{"element": "O", "count": 4, "mean_charge": -1.31, "in_the_perfect_crystal": -1.36}]}, "−1": {"guest": 2.41, "atom_that_it_replaces": 2.74, "nearest_neighbours": [{"element": "O", "count": 3, "mean_charge": -1.53, "in_the_perfect_crystal": -1.35}]}}}, "second_code": {"method": "Our DFT code repeated the stable states in r²SCAN as single points on VASP's structures and spins, with its own PAW files and its own energies of the elements. It then searched each for a lower electronic state, with the spin free and the atoms held. The structures, the band edges, any change in a larger supercell and any hydrogen-like estimate are taken from the first calculation, so those aren't checked.", "levels_above_valence_band": {"(+3/+2)": {"VASP_eV": 0.55, "dft_eV": 0.56, "difference_as_percent_of_the_gap": 0.1}, "(+2/+1)": {"VASP_eV": 0.76, "dft_eV": 0.81, "difference_as_percent_of_the_gap": 1.0}, "(+1/−1)": {"VASP_eV": 1.16, "dft_eV": 1.18, "difference_as_percent_of_the_gap": 0.4}}, "formation_energy_from_the_elements_in_mid_gap": {"VASP_eV": 5.93, "dft_eV": 5.69, "difference_as_percent": -4.1}, "search_by_charge": {"+3": "It found no state more than 0.05 eV lower.", "+2": "It found no state more than 0.05 eV lower.", "+1": "It found no state more than 0.05 eV lower.", "−1": "It found no state more than 0.05 eV lower."}}, "g0w0": {"method": "Our DFT code ran G₀W₀ from r²SCAN, without spin–orbit coupling, on the host's own cell, with a k-mesh of 3×3×3, and on the defect's closed shells, with the supercell's 96 sites and one k-point. A closed shell's quasiparticle gives the level with the atoms held, and our own code corrects that for the cell's size, taking its charge as a point. VASP's energy of the relaxation that follows is added where an electron leaves, and subtracted where one arrives. A level that takes several electrons at once is the mean of its steps. These levels weren't converged in the cell's size or checked against measurements, and a d or f level can depend strongly on the functional from which G₀W₀ starts.", "host's_gap_eV": 6.01, "levels": {"(+3/+2)": {"r²SCAN's_level_as_percent_of_HSE06's_gap": 10, "G₀W₀'s_level_above_its_valence_band_eV": 0.85, "as_percent_of_its_gap": 14, "steps": [{"from_charge": 3, "to_charge": 2, "G₀W₀'s_level_with_the_atoms_held_eV": 4.58, "r²SCAN's_relaxation_energy_eV": 3.63, "change_in_a_larger_supercell_eV": -0.1}]}, "(+2/+1)": {"r²SCAN's_level_as_percent_of_HSE06's_gap": 13, "G₀W₀'s_level_above_its_valence_band_eV": 0.28, "as_percent_of_its_gap": 5, "steps": [{"from_charge": 1, "to_charge": 2, "G₀W₀'s_level_with_the_atoms_held_eV": -0.11, "r²SCAN's_relaxation_energy_eV": 0.43, "change_in_a_larger_supercell_eV": -0.04}]}, "(+1/−1)": {"no_value_in_G₀W₀": "Some of the charge went to a band."}}}}, "HSE06": {"method": {"name": "HSE06 supercell at one k-point, with the atoms relaxed from where r²SCAN left them after a search in PBEsol, and corrected for its size, with r²SCAN's changes of energy in a larger supercell of 192 atoms", "program": "Our DFT code, after the semilocal runs in VASP 6.6.1, with our own scripts for the search, the relaxations and the size correction", "known_error": "As it's run here, 22 levels of single acceptors were 0.12 eV from measured ones on average, or 29% of their mean depth. It gave no value for 2 more, which may be the harder ones. The tests of the method as it's run here weren't blind: the calculation, and our rules for which values count, were refined after results on those cases had been seen, though nothing was fitted to them."}, "values": {"host_band_gap_eV": 5.74, "stable_charges": [3, 2, 1, -1], "transition_levels": [{"charges": "+3/+2", "above_valence_band_eV": 0.83, "below_conduction_band_eV": 4.91}, {"charges": "+2/+1", "above_valence_band_eV": 0.84, "below_conduction_band_eV": 4.9}, {"charges": "+1/-1", "above_valence_band_eV": 1.31, "below_conduction_band_eV": 4.43}], "further_charges_may_be_stable": true}}, "DD-RSH-CAM": {"method": {"name": "DD-RSH-CAM supercell at one k-point, with the atoms relaxed from where r²SCAN left them after a search in PBEsol, and corrected for its size, with r²SCAN's changes of energy in a larger supercell of 192 atoms", "program": "Our DFT code, after the semilocal runs in VASP 6.6.1, with our own scripts for the search, the relaxations and the size correction", "known_error": "As it's run here, 20 levels of single acceptors were 0.53 eV from measured ones on average, or 122% of their mean depth, and mostly too deep. We count that as a miss. It gave no value for 4 more, which may be the harder ones. The tests of the method as it's run here weren't blind: the calculation, and our rules for which values count, were refined after results on those cases had been seen, though nothing was fitted to them."}, "values": {"host_band_gap_eV": 6.72, "stable_charges": [3, 2, 1, -1], "transition_levels": [{"charges": "+3/+2", "above_valence_band_eV": 1.54, "below_conduction_band_eV": 5.18}, {"charges": "+2/+1", "above_valence_band_eV": 1.61, "below_conduction_band_eV": 5.11}, {"charges": "+1/-1", "above_valence_band_eV": 1.94, "below_conduction_band_eV": 4.78}], "further_charges_may_be_stable": true}}}, "formation_energy_from_the_elements_in_mid_gap": {"about": "The guest comes from its element at 0 K, and any atom that it replaces returns to its own, so no compound limits their chemical potentials. The Fermi level is in the middle of HSE06's gap, and each method has its own lowest charge there. The elements have r²SCAN's structures and magnetic orders in each method, but for weak moments and moves worth under 0.05 eV, and any change that r²SCAN found in a larger supercell is added in each. Unless it's noted otherwise, the r²SCAN and rev-vdW-DF2 values are VASP's, shifted by our DFT code's difference from it on single points in r²SCAN. The HSE06 value comes from the same code and supercells as its levels, with no dispersion forces. The rev-vdW-DF2 value comes from single points in VASP on r²SCAN's structures and spins, at each charge within 0.5 eV of the lowest in r²SCAN. HSE06's and rev-vdW-DF2's formation energies haven't been checked against measurements. HSE06's value rests on elemental Hf, and a hybrid is poorly suited to a metal with partly filled d bands. The shift of VASP's values is 0.24 eV downwards.", "r²SCAN": {"program": "VASP, shifted towards our DFT code", "charge": -1, "energy_eV": 5.69}, "HSE06": {"program": "our DFT code", "charge": -1, "energy_eV": 5.47, "by_charge_with_fermi_level_at_valence_band_top_eV": {"+3": 4.06, "+2": 4.89, "+1": 5.72, "−1": 8.34}}, "rev-vdW-DF2": {"program": "VASP, shifted towards our DFT code", "charge": -1, "energy_eV": 5.32}, "agreement": {"on_the_sign": "they agree", "spread_eV": 0.37, "spread_as_percent_of_the_mean_size": 7}}, "explaining_quantities": {"about": "These are for the first supercell, and the charges that came out stable, except those whose energy is only an estimate. Each functional relaxes from the last one's structure, and stops once it's predicted to gain under 8 meV more (16 in r²SCAN, after its first step), so distances may be a few hundredths of an Å off its own minimum, or still the last one's. One k-point can split bonds that should be equal, by as much as 6% for a soft centre in a narrow gap, and so a splitting of that size doesn't show a real distortion. A guest's move off its site may be false too. Orbitals are Kohn–Sham ones at the supercell's one k-point, which misses the band edges, and count from that functional's own valence-band top with no correction for the cell's charge, so they aren't transition levels. The nearest atoms needn't all be bonded.", "host_band_edges_on_r²SCAN's_structure_with_the_mean_potentials_aligned": {"r²SCAN": {"valence_band_top_eV": 0.0, "conduction_band_bottom_eV": 4.57}, "HSE06": {"valence_band_top_eV": -0.73, "conduction_band_bottom_eV": 4.98}}, "host_static_permittivity_in_r²SCAN_principal_values": [20.5, 24.6, 25.8], "r²SCAN": {"moments_and_shares": "within VASP's atomic spheres", "nearest_atoms_of_the_replaced_atom_Å": {"O": [2.03, 2.11, 2.13, 2.13, 2.14, 2.23, 2.25]}, "by_charge": {"+3": {"nearest_atoms_Å": {"O": [1.44, 1.45, 1.72, 2.47, 2.5], "Hf": [2.76]}, "guest_off_its_site_Å": 1.12, "largest_move_of_a_host_atom_Å": 1.92, "the_cell's_moment_μB": 0, "highest_filled_orbital": {"eV": -0.06, "percent_on_the_guest": 0}, "lowest_empty_orbital": {"eV": 3.19, "percent_on_the_guest": 0}}, "+2": {"nearest_atoms_Å": {"O": [1.44, 1.46, 1.48, 1.58, 2.41], "Hf": [2.72], "Zr": [2.76]}, "guest_off_its_site_Å": 1.1, "largest_move_of_a_host_atom_Å": 1.6, "the_cell's_moment_μB": 1, "moment_on_the_guest_μB": -0.01, "highest_filled_orbital": {"eV": -0.05, "percent_on_the_guest": 0}, "lowest_empty_orbital": {"eV": 0.33, "percent_on_the_guest": 0}}, "+1": {"no_atom_moved_in_this_functional": true, "nearest_atoms_Å": {"O": [1.48, 1.49, 1.51, 1.53, 2.4], "Hf": [2.77], "Zr": [2.77]}, "guest_off_its_site_Å": 1.0, "largest_move_of_a_host_atom_Å": 1.56, "the_cell's_moment_μB": 0, "highest_filled_orbital": {"eV": 0.25, "percent_on_the_guest": 0}, "lowest_empty_orbital": {"eV": 4.3, "percent_on_the_guest": 1}}, "-1": {"no_atom_moved_in_this_functional": true, "nearest_atoms_Å": {"O": [1.36, 1.42, 2.91, 2.92], "Zr": [2.81], "Hf": [3.03]}, "guest_off_its_site_Å": 1.27, "largest_move_of_a_host_atom_Å": 0.34, "the_cell's_moment_μB": 0, "highest_filled_orbital": {"eV": 0.04, "percent_on_the_guest": 0}, "lowest_empty_orbital": {"eV": 4.55, "percent_on_the_guest": 2}}}}, "HSE06": {"moments_and_shares": "Hirshfeld's and Voronoi's, in our DFT code", "nearest_atoms_of_the_replaced_atom_Å": {"O": [2.04, 2.12, 2.14, 2.14, 2.14, 2.23, 2.26]}, "by_charge": {"+3": {"nearest_atoms_Å": {"O": [1.4, 1.42, 1.44, 1.73, 2.46, 2.48], "Hf": [2.76]}, "guest_off_its_site_Å": 1.13, "largest_move_of_a_host_atom_Å": 1.94, "the_cell's_moment_μB": 0, "highest_filled_orbital": {"eV": -0.06, "percent_on_the_guest": 0}, "lowest_empty_orbital": {"eV": 5.28, "percent_on_the_guest": 0}}, "+2": {"nearest_atoms_Å": {"O": [1.43, 1.44, 1.46, 1.61, 2.38], "Hf": [2.69], "Zr": [2.73]}, "guest_off_its_site_Å": 1.14, "largest_move_of_a_host_atom_Å": 1.62, "the_cell's_moment_μB": 1, "moment_on_the_guest_μB": 0.01, "highest_filled_orbital": {"eV": -0.04, "percent_on_the_guest": 0}, "lowest_empty_orbital": {"eV": 2.08, "percent_on_the_guest": 1}}, "+1": {"nearest_atoms_Å": {"O": [1.48, 1.48, 1.5, 1.52, 2.38], "Zr": [2.76], "Hf": [2.78]}, "guest_off_its_site_Å": 0.99, "largest_move_of_a_host_atom_Å": 1.56, "the_cell's_moment_μB": 0, "highest_filled_orbital": {"eV": 0.21, "percent_on_the_guest": 1}, "lowest_empty_orbital": {"eV": 5.64, "percent_on_the_guest": 1}}, "-1": {"nearest_atoms_Å": {"O": [1.36, 1.39, 1.4, 2.93, 2.94], "Zr": [2.81], "Hf": [3.03]}, "guest_off_its_site_Å": 1.25, "largest_move_of_a_host_atom_Å": 0.35, "the_cell's_moment_μB": 0, "highest_filled_orbital": {"eV": 0.01, "percent_on_the_guest": 0}, "lowest_empty_orbital": {"eV": 5.77, "percent_on_the_guest": 2}}}}, "DD-RSH-CAM": {"moments_and_shares": "Hirshfeld's and Voronoi's, in our DFT code", "nearest_atoms_of_the_replaced_atom_Å": {"O": [2.04, 2.11, 2.12, 2.12, 2.15, 2.24, 2.3]}, "by_charge": {"+3": {"nearest_atoms_Å": {"O": [1.39, 1.44, 1.72, 2.46, 2.48], "Hf": [2.77]}, "guest_off_its_site_Å": 1.14, "largest_move_of_a_host_atom_Å": 1.97, "the_cell's_moment_μB": 0, "highest_filled_orbital": {"eV": -0.06, "percent_on_the_guest": 0}, "lowest_empty_orbital": {"eV": 6.4, "percent_on_the_guest": 0}}, "+2": {"nearest_atoms_Å": {"O": [1.42, 1.45, 1.63, 2.4], "Hf": [2.69], "Zr": [2.71]}, "guest_off_its_site_Å": 1.15, "largest_move_of_a_host_atom_Å": 1.67, "the_cell's_moment_μB": 1, "moment_on_the_guest_μB": 0.01, "highest_filled_orbital": {"eV": -0.04, "percent_on_the_guest": 0}, "lowest_empty_orbital": {"eV": 3.6, "percent_on_the_guest": 1}}, "+1": {"nearest_atoms_Å": {"O": [1.46, 1.47, 1.49, 1.52, 2.38], "Zr": [2.74], "Hf": [2.78]}, "guest_off_its_site_Å": 0.99, "largest_move_of_a_host_atom_Å": 1.61, "the_cell's_moment_μB": 0, "highest_filled_orbital": {"eV": 0.21, "percent_on_the_guest": 1}, "lowest_empty_orbital": {"eV": 6.66, "percent_on_the_guest": 0}}, "-1": {"nearest_atoms_Å": {"O": [1.36, 1.37, 1.4, 2.91, 2.96], "Zr": [2.79], "Hf": [3.04]}, "guest_off_its_site_Å": 1.27, "largest_move_of_a_host_atom_Å": 0.38, "the_cell's_moment_μB": 0, "highest_filled_orbital": {"eV": 0.0, "percent_on_the_guest": 0}, "lowest_empty_orbital": {"eV": 6.75, "percent_on_the_guest": 2}}}}}, "structure": {"host": {"relaxed_in": "r²SCAN", "relaxed_by": "our DFT code", "cell": {"a": 5.051, "b": 5.078, "c": 5.266, "beta": 90.03}, "sites": [["Hf", "2a", 0.2324, 0, 0.032], ["Zr", "2a", 0.234, 0.501, 0.4687], ["O", "2a", 0.0368, 0.2497, 0.7328], ["O", "2a", 0.0386, 0.7501, 0.7708], ["O", "2a", 0.428, 0.1385, 0.3663], ["O", "2a", 0.4337, 0.6431, 0.1328]], "starting_structure": "an ordered model of a disordered alloy, made by putting other elements into a structure from the Materials Project or the Crystallography Open Database and relaxing it with the learned potential PET-OMat"}, "defect_in_r²SCAN": {"supercell_vectors_Å": [[-0.005, 0.0, 10.532], [10.099, 0.0, 5.265], [-0.002, 10.155, 5.266]], "the_16_nearest_atoms_from_the_guest_by_charge_Å": {"+3": [["O", -0.25, -0.61, -1.25], ["O", -0.39, 1.3, 0.49], ["O", -0.34, -0.97, 1.02], ["O", 1.71, 0.03, 0.1], ["O", 2.05, -1.34, 0.27], ["O", 1.94, 0.71, 1.42], ["Hf", -1.39, -2.29, -0.65], ["O", -0.19, 1.73, -2.17], ["Zr", -1.46, 0.29, 2.38], ["O", -2.46, 1.12, -1.28], ["Hf", -1.32, 2.8, -0.76], ["Zr", 1.01, -2.26, 2.1], ["Zr", -1.37, 0.3, -3.0], ["O", -2.99, -1.46, 0.21], ["O", -3.12, 0.98, 1.43], ["Zr", 1.02, 2.81, 1.95]], "+2": [["O", -0.67, -0.18, -1.27], ["O", 1.06, -0.95, 0.34], ["O", -1.02, -0.15, 1.07], ["O", 0.81, 1.34, 0.16], ["O", 1.01, 1.59, 1.5], ["Hf", -2.22, -1.5, -0.45], ["Zr", 0.17, -1.52, 2.3], ["O", 1.91, -0.7, -2.16], ["O", -1.44, 2.49, 1.15], ["O", -1.22, -2.71, 0.96], ["O", -0.97, 2.46, -1.8], ["O", -0.82, -2.71, -1.68], ["Hf", 2.93, -1.52, -0.49], ["Zr", 0.2, -1.45, -3.05], ["Zr", -2.18, 1.12, 2.52], ["O", 1.91, -0.77, 3.03]], "+1": [["O", -0.72, -0.23, -1.27], ["O", 0.98, -1.08, 0.34], ["O", 0.74, 1.31, 0.11], ["O", -1.08, -0.21, 1.06], ["O", 0.98, 1.56, 1.54], ["Hf", -2.25, -1.55, -0.43], ["Zr", 0.11, -1.59, 2.26], ["O", 1.85, -0.81, -2.17], ["O", -1.55, 2.41, 1.15], ["O", -1.07, 2.4, -1.83], ["O", -1.3, -2.8, 0.97], ["Hf", 2.84, -1.6, -0.48], ["O", -0.88, -2.79, -1.67], ["Zr", 0.13, -1.52, -3.05], ["Zr", -2.25, 1.04, 2.51], ["O", 1.84, -0.89, 3.03]], "-1": [["O", 0.49, 0.68, -1.08], ["O", -0.04, -1.4, 0.1], ["O", -0.17, 0.7, 1.22], ["Zr", 1.58, 0.08, 2.32], ["O", 2.49, 1.36, 0.66], ["O", 2.53, -1.18, 0.87], ["Hf", 1.56, -2.48, -0.76], ["O", -2.64, -1.25, 0.88], ["O", 0.56, -1.8, -2.51], ["Hf", 1.53, 2.66, -0.69], ["O", -2.23, -1.22, -1.91], ["O", -2.74, 1.49, 0.81], ["Zr", -1.24, -2.38, 1.89], ["O", 0.5, -1.72, 2.79], ["Zr", 1.48, 0.05, -3.04], ["O", -0.17, 3.38, 0.14]]}}}, "notes": {"on all the methods": ["Charges from +3 to −1 were calculated, in a supercell of 96 atoms whose images lie 10.5 Å apart. There, at one mean-value k-point, away from Γ, VASP relaxed 123 defect structures with PBEsol, and then, with r²SCAN, the best at each charge that the defect held. A relaxation stops, often at its first step in the second functional, once it is predicted to gain under 4 meV more in the first or 8 meV in the second (16 after its first step), and that gain is counted. One that runs out of steps may have up to 50 meV left. The size correction (after Kumagai and Oba) uses a static permittivity of 20 to 26 by axis. Of the structures in PBEsol, 60 began from random distortions, at charges of +3, +2, +1, 0 and −1, and 14 of these came to no usable end. Where PBEsol left other forms near the best there, the lowest few were relaxed in r²SCAN too. Last, nine in PBEsol began from the best structure of a nearby charge. That stage found no clearly lower state that is counted. Since the first supercell's size can decide between close structures, one more of them, at a charge of +3, was relaxed in r²SCAN in a larger one too. No clearly lower state came of that.", "This B has no valence electron left to give once the defect's charge is −1, so at +1 and +3 the further holes are on the host's atoms.", "Only the nearest neighbours are listed, so longer bonds may be left out.", "Every value leaves out spin–orbit coupling, which in r²SCAN narrows the host's gap by 0.03 eV (1%).", "The host was relaxed with its symmetry kept. On a coarser k-mesh that both codes took, VASP's gap with the supercell's PAW files differs from our DFT code's in HSE06 by −0.027 eV (−0.5%), and in DD-RSH-CAM by −0.045 eV (−0.7%). The conduction-band bottom is set by our DFT code's gap, so depths below it from VASP's cells would change by as much against VASP's own.", "DD-RSH-CAM's share of exact exchange comes from the electronic permittivity in r²SCAN, and wasn't made self-consistent. Fitted to the screening in the random-phase approximation on r²SCAN's bands, its inverse range is 1.51 Å⁻¹.", "The search can still miss a lower structure. In 91 settled defects of a random sample, twelve further random starting structures at each charge that they held lowered the least energy at some Fermi level by over 0.1 eV in 11, in r²SCAN's first supercell. The median of those falls was 0.4 eV (17% of the gap), and the largest 1.9 eV. Counting unstable charges too, 27 of 424 states fell by over 0.1 eV. This record's values include no such further random structures.", "To scale any error here, 0.1 eV is 1.8% of this crystal's gap in HSE06. The tests and other runs of ours that the methods' notes cite mostly used earlier builds of the programs."], "on r²SCAN": ["Aligned by the mean electrostatic potential, HSE06's valence-band top lies 0.73 eV below r²SCAN's, and its conduction-band bottom 0.41 eV above r²SCAN's, whose gap is 4.57 eV with the supercell's settings. Unless it is said below, a deep level stays put while those edges move, so its depth changes by that edge's shift.", "With r²SCAN, VASP also relaxed the states that are stable or nearly so in a larger supercell, of 192 atoms whose images lie 14.3 Å apart, and corrected them likewise. That changed their energies by +0.16 eV at +3, +0.06 eV at +2, +0.02 eV at +1, −0.02 eV at 0, −0.03 eV at 0 with the hole trapped and −0.01 eV at −1. The results include those changes, while the structures and the relaxation that follows a capture are the first cell's. Any other charge takes the change of the nearest one that was repeated without a trapped carrier. Counting from the valence-band top, the first cell alone gave (+3/+2) at 0.65 eV; (+2/+1) at 0.80 eV; (+1/−1) at 1.17 eV. A still larger cell might move (+3/+2) by up to as much again, either way.", "The level (+1/−1) takes more than one electron at once, but there the charge 0 lies 0.05 eV higher with its hole self-trapped (and its self-interaction taken out), so near that a negative U isn't shown.", "At a charge of −1, it has 3 O at 1.36 to 1.42 Å, where Hf had 7 O at 2.03 to 2.25 Å (of which 4 O are now 3.05 to 3.49 Å away), and lies 1.3 Å off the site. At a charge of +1, it has 4 O at 1.48 to 1.53 Å, where Hf had 7 O at 2.03 to 2.25 Å (of which 3 O are now 2.40 to 3.20 Å away), and lies 1.0 Å off the site, and one O atom has moved 1.6 Å towards the defect's site, and two O have formed a bond of 1.47 Å. At a charge of +2, with one unpaired electron and 69% of the atoms' spin on two O, it has 4 O at 1.44 to 1.58 Å, where Hf had 7 O at 2.03 to 2.25 Å (of which 3 O are now 2.41 to 3.20 Å away), and lies 1.1 Å off the site, and one O atom has moved 1.6 Å towards the defect's site, and two O have formed a bond of 1.38 Å.", "The following capture's numbers are only for information, and aren't settled, since one of its two states is never stable. At a charge of 0 the defect can capture an electron from the conduction-band bottom, which frees 4.60 eV. The atoms then move, by 2.7 amu^½ Å in mass-weighted distance, and give 1.16 eV to phonons, so the emission peaks at 3.43 eV. Of that relaxation, 0.28 eV is the correction for the cell's size, mostly for the ions' polarisation beyond it. The motion and its forces are only those within the cell. By the forces that set off that motion, the phonons' mean energy is 59 meV, and so the Huang–Rhys factor is 20. That makes the band 0.62 eV wide at half its height in the cold, and 0.68 eV at 300 K. The two states' parabolas cross 2.5 eV up, which is the classical barrier to capture without light. Any error in HSE06's gap passes into these energies. This capture is at the level (0/−1), 1.11 eV above the valence-band top and 4.60 eV below the conduction-band bottom. That isn't among the levels above, since the state at a charge of 0 misses being stable by 0.05 eV where it comes nearest. In that state the hole traps itself. 63% of its orbital is on one O, with 18% on another O nearby. The first O's bond to Hf, of 2.06 Å, lengthens by 0.06 Å, and its 2 bonds to Zr, of 2.10 to 2.14 Å, lengthen by between 0.05 and 0.18 Å.", "With the Fermi level at the valence-band top, the formation energy is 7.43 eV at a charge of 0. By these runs that charge is never stable.", "The level (+3/+2) lies inside r²SCAN's own valence band, and would leave the gap if it moved with that edge to HSE06's. By this method, the last hole at a charge of +3 is bound hardly more deeply, if at all, than one that traps itself in the perfect crystal, which gains 0.58 eV with its self-interaction avoided. So it may belong or pass to the host, and that charge may not be stable. The charge +2 is stable by only 0.10 eV, which is within this method's error, so it may not be stable at all. HSE06 often makes so wide a gap too narrow, by a few tenths of an eV or, in the widest, by over 2 eV, so levels may lie further from one edge or both than is given, and one just inside the true gap may be missed. The edges' error also passes into the formation energies of charged states, and of those with a shallow or localised carrier.", "At a charge of +3, some of the holes are in a bond between the host's own O atoms. In r²SCAN the lowest such bond that we found in the perfect crystal, calculated likewise, has its own level (+2/0) 0.51 eV above the valence-band top. To move two of the defect's holes into one far away would cost 0.29 eV at +3. The perfect crystal wasn't tried with several such bonds, which may attract each other, so a level at which a second one forms may still be the host's.", "The formation energies count from the elements at 0 K, and not from a real growth, since a compound that limits that is held out so that predictions can be checked on it. So they don't tell how readily the defect forms, and may be below zero.", "Between the charges +3 and +2 this B's Bader charge changes by only 0.01 e, so the carriers that make that difference probably lie mostly on the host's atoms.", "Between the charges +2 and +1 this B's Bader charge changes by only 0.01 e, so the carriers that make that difference probably lie mostly on the host's atoms.", "Between the charges +1 and −1 this B's Bader charge changes by only 0.01 e, so the carriers that make that difference probably lie mostly on the host's atoms."], "on HSE06": ["Our DFT code then relaxed the perfect cell and six of the defect's structures in HSE06, on the same lattice. The perfect cell's atoms moved by up to 0.02 Å, which gained 0.13 eV, and the defect's structures were given the same moves beforehand. The valence-band top and the gap of 5.74 eV are HSE06's by our DFT code for the crystal's own cell, whose atoms were relaxed likewise, but on a k-mesh and with its symmetry kept. That widened the gap by 0.03 eV.", "At each structure's end our DFT code searched for a lower electronic state, with the net spin free. The atoms were held in that search, so it can miss a state that is lower only once they have moved. For the states that count it found none more than 0.03 eV lower.", "With r²SCAN, VASP also relaxed the states that are stable or nearly so in a larger supercell, of 192 atoms whose images lie 14.3 Å apart, and corrected them likewise. That changed their energies by +0.16 eV at +3, +0.06 eV at +2, +0.02 eV at +1, −0.03 eV at 0 and −0.01 eV at −1. HSE06 wasn't run in that cell, and its energies at those charges are given the same changes. A still larger cell might move a level by up to as much again, either way. Any other charge takes the change of the nearest one that was repeated without a trapped carrier. Where its own hole is spread and not trapped, that state takes the change of the one without it.", "As the Fermi level rises through the gap, the defect's charge goes from +3 to +2, then +1, then −1. (+3/+2) lies 0.83 eV above the valence-band top and 4.91 eV below the conduction-band bottom. (+2/+1) lies 0.84 eV above the valence-band top and 4.90 eV below the conduction-band bottom. (+1/−1) lies 1.31 eV above the valence-band top and 4.43 eV below the conduction-band bottom. It takes more than one electron at once (negative U), and there the charge 0 lies 0.31 eV higher.", "Counting from the valence-band top, the study from r²SCAN's energies, in HSE06's gap of 5.71 eV on r²SCAN's structure, has (+3/+2) at 0.55 eV; (+2/+1) at 0.76 eV; (+1/−1) at 1.16 eV.", "At a charge of −1, it has 3 O at 1.36 to 1.40 Å, where Hf had 7 O at 2.04 to 2.26 Å (of which 4 O are now 3.04 to 3.49 Å away), and lies 1.3 Å off the site. At a charge of +1, it has 4 O at 1.48 to 1.52 Å, where Hf had 7 O at 2.04 to 2.26 Å (of which 3 O are now 2.38 to 3.21 Å away), and lies 1.0 Å off the site, and one O atom has moved 1.6 Å towards the defect's site, and two O have formed a bond of 1.45 Å. At a charge of +2, with one unpaired electron and 87% of the atoms' spin on two O, it has 4 O at 1.43 to 1.61 Å, where Hf had 7 O at 2.04 to 2.26 Å (of which 3 O are now 2.38 to 3.24 Å away), and lies 1.1 Å off the site, and one O atom has moved 1.6 Å towards the defect's site, and two O have formed a bond of 1.30 Å. At a charge of +3, it has 4 O at 1.40 to 1.73 Å, where Hf had 7 O at 2.04 to 2.26 Å (of which 3 O are now 2.46 to 2.80 Å away), and lies 1.1 Å off the site, and one O atom has moved 1.9 Å towards the defect's site, and two O have formed a bond of 1.40 Å.", "The defect's own relaxation in HSE06 gained 0.12 eV at +3, 0.23 eV at +2, 0.05 eV at +1, 0.04 eV at 0 and 0.03 eV at −1.", "The following capture's numbers are only for information, and aren't settled, since one of its two states isn't counted as stable. At a charge of 0 the defect can capture an electron from the conduction-band bottom, which frees 4.74 eV. Of that relaxation, 0.30 eV is the correction for the cell's size, mostly for the ions' polarisation beyond it. The motion and its forces are only those within the cell. By the forces that set off that motion, the phonons' mean energy is 58 meV, and so the Huang–Rhys factor is 24. That makes the band 0.68 eV wide at half its height in the cold, and 0.75 eV at 300 K. The two states' parabolas cross 2.0 eV up, which is the classical barrier to capture without light. Any error in HSE06's gap passes into these energies. This capture is at the level (0/−1), 0.99 eV above the valence-band top and 4.74 eV below the conduction-band bottom. That isn't among the levels above, since the state at a charge of 0 misses being stable by 0.31 eV where it comes nearest.", "The charge +2 is stable by only 0.01 eV, which is within this method's error, so it may not be stable at all. In the study in r²SCAN, the last hole at a charge of +3 is bound hardly more deeply, if at all, than one that traps itself in the perfect crystal, which gains 0.58 eV with its self-interaction avoided. So it may belong or pass to the host, and that charge may not be stable. HSE06 often makes so wide a gap too narrow, by a few tenths of an eV or, in the widest, by over 2 eV, so levels may lie further from one edge or both than is given, and one just inside the true gap may be missed.", "The search didn't go past a charge of +3, at which two O are bonded to each other. Such a state can often take a further hole, so a higher charge may be stable.", "The search can miss holes that are trapped on separate anions, and the hybrid was given a further start for them only where its notes say so, on one choice of atoms. So a state with several holes may lie lower than any here, by some tenths of an eV or more, which would move or add levels on the valence band's side.", "At a charge of +3, some of the holes are in a bond between the host's own O atoms. In HSE06 the lowest such bond that we found in the perfect crystal, calculated likewise, has its own level (+2/0) 0.65 eV above the valence-band top. To move two of the defect's holes into one far away would cost 0.37 eV at +3. The perfect crystal wasn't tried with several such bonds, which may attract each other, so a level at which a second one forms may still be the host's."], "on DD-RSH-CAM": ["Our DFT code then relaxed the perfect cell and six of the defect's structures in DD-RSH-CAM, on the same lattice. The perfect cell's atoms moved by up to 0.06 Å, which gained 0.25 eV, and the defect's structures were given the same moves beforehand. The valence-band top and the gap of 6.72 eV are DD-RSH-CAM's by our DFT code for the crystal's own cell, whose atoms were relaxed likewise, but on a k-mesh and with its symmetry kept. That widened the gap by 0.06 eV. DD-RSH-CAM's share of exact exchange falls from 100% at short range to 20% at long range, which is the inverse of the crystal's electronic permittivity, and is half way between at 0.3 Å. Where a band edge is made of d levels whose shell isn't full, DD-RSH-CAM's gap can be far too wide: by 1 to 3 eV in the monoxides from MnO to NiO (Liu et al., 2020, J. Phys.: Condens. Matter 32, 015502). In our tests it is 0.7 eV too wide in TiO₂, whose shell is empty, and in LiCoO₂, whose cobalt has no moment, it is 6.5 eV where HSE06 gives 4.2.", "At each structure's end our DFT code searched for a lower electronic state, with the net spin free. The atoms were held in that search, so it can miss a state that is lower only once they have moved. For the states that count it found none more than 0.03 eV lower.", "With r²SCAN, VASP also relaxed the states that are stable or nearly so in a larger supercell, of 192 atoms whose images lie 14.3 Å apart, and corrected them likewise. That changed their energies by +0.16 eV at +3, +0.06 eV at +2, +0.02 eV at +1, −0.03 eV at 0 and −0.01 eV at −1. DD-RSH-CAM wasn't run in that cell, and its energies at those charges are given the same changes. A still larger cell might move a level by up to as much again, either way. Any other charge takes the change of the nearest one that was repeated without a trapped carrier. Where its own hole is spread and not trapped, that state takes the change of the one without it.", "As the Fermi level rises through the gap, the defect's charge goes from +3 to +2, then +1, then −1. (+3/+2) lies 1.54 eV above the valence-band top and 5.18 eV below the conduction-band bottom. (+2/+1) lies 1.61 eV above the valence-band top and 5.11 eV below the conduction-band bottom. (+1/−1) lies 1.94 eV above the valence-band top and 4.78 eV below the conduction-band bottom. It takes more than one electron at once (negative U), and there the charge 0 lies 0.12 eV higher.", "Counting from the valence-band top, the study from r²SCAN's energies, in HSE06's gap of 5.7 eV, has (+3/+2) at 0.55 eV; (+2/+1) at 0.76 eV; (+1/−1) at 1.16 eV. That puts (+3/+2) 5.15 eV, (+2/+1) 4.95 eV and (+1/−1) 4.55 eV below HSE06's conduction-band bottom.", "At a charge of −1, it has 3 O at 1.36 to 1.40 Å, where Hf had 7 O at 2.04 to 2.30 Å (of which 4 O are now 3.08 to 3.54 Å away), and lies 1.3 Å off the site. At a charge of +1, it has 4 O at 1.46 to 1.52 Å, where Hf had 7 O at 2.04 to 2.30 Å (of which 3 O are now 2.38 to 3.26 Å away), and lies 1.0 Å off the site, and one O atom has moved 1.6 Å towards the defect's site, and two O have formed a bond of 1.43 Å. At a charge of +3, it has 4 O at 1.39 to 1.72 Å, where Hf had 7 O at 2.04 to 2.30 Å (of which 3 O are now 2.46 to 2.83 Å away), and lies 1.1 Å off the site, and one O atom has moved 2.0 Å towards the defect's site, and two O have formed a bond of 1.39 Å.", "The defect's own relaxation in DD-RSH-CAM gained 0.28 eV at +3, 0.37 eV at +2, 0.13 eV at +1, 0.11 eV at 0 and 0.08 eV at −1.", "The following capture's numbers are only for information, and aren't settled, since one of its two states isn't counted as stable. At a charge of 0 the defect can capture an electron from the conduction-band bottom, which frees 4.90 eV. The atoms then move, by 3.0 amu^½ Å in mass-weighted distance, and give 1.43 eV to phonons, so the emission peaks at 3.47 eV. Of that relaxation, 0.31 eV is the correction for the cell's size, mostly for the ions' polarisation beyond it. The motion and its forces are only those within the cell. By the forces that set off that motion, the phonons' mean energy is 57 meV, and so the Huang–Rhys factor is 25. That makes the band 0.67 eV wide at half its height in the cold, and 0.75 eV at 300 K. The two states' parabolas cross 2.1 eV up, which is the classical barrier to capture without light. Any error in DD-RSH-CAM's gap passes into these energies. This capture is at the level (0/−1), 1.82 eV above the valence-band top and 4.90 eV below the conduction-band bottom. That isn't among the levels above, since the state at a charge of 0 misses being stable by 0.12 eV where it comes nearest. In that state, with one unpaired electron and 81% of the atoms' spin on one O, it has 3 O at 1.37 to 1.40 Å, where Hf had 7 O at 2.04 to 2.30 Å (of which 4 O are now 3.11 to 3.53 Å away), and lies 1.3 Å off the site.", "The charge +2 is stable by only 0.04 eV, which is within this method's error, so it may not be stable at all. In the study in r²SCAN, the last hole at a charge of +3 is bound hardly more deeply, if at all, than one that traps itself in the perfect crystal, which gains 0.58 eV with its self-interaction avoided. So it may belong or pass to the host, and that charge may not be stable.", "The search didn't go past a charge of +3, at which two O are bonded to each other. Such a state can often take a further hole, so a higher charge may be stable.", "The search can miss holes that are trapped on separate anions, and the hybrid was given a further start for them only where its notes say so, on one choice of atoms. So a state with several holes may lie lower than any here, by some tenths of an eV or more, which would move or add levels on the valence band's side.", "At a charge of +3, some of the holes are in a bond between the host's own O atoms. In DD-RSH-CAM the lowest such bond that we found in the perfect crystal, calculated likewise, has its own level (+2/0) 1.34 eV above the valence-band top. To move two of the defect's holes into one far away would cost 0.46 eV at +3. The perfect crystal wasn't tried with several such bonds, which may attract each other, so a level at which a second one forms may still be the host's."]}, "run_times": ["HSE06 single point, with a search for lower states, in our DFT code, 2 runs (96 atoms): 293 to 1,530 s each on 8 vCPUs (AMD EPYC, Intel Xeon).", "HSE06 relaxation, with a search for lower states, in our DFT code, 7 runs (96 atoms): 1,096 to 2,066 s each on 8 vCPUs (AMD EPYC, Intel Xeon).", "HSE06 band edges of the host in our DFT code (12 atoms): 17 s on 16 vCPUs (AMD EPYC).", "HSE06 relaxation of the host's own cell in our DFT code (12 atoms): 60 s on 8 vCPUs (Intel Xeon).", "HSE06 band edges of the host in our DFT code (12 atoms): 54 s on 8 vCPUs (Intel Xeon).", "DD-RSH-CAM single point, with a search for lower states, in our DFT code, 2 runs (96 atoms): 471 to 2,117 s each on 8 vCPUs (Intel Xeon).", "DD-RSH-CAM relaxation, with a search for lower states, in our DFT code, 7 runs (96 atoms): 1,454 to 3,619 s each on 8 vCPUs (AMD EPYC, Intel Xeon).", "DD-RSH-CAM band edges of the host in our DFT code (12 atoms): 31 s on 16 vCPUs (AMD EPYC).", "DD-RSH-CAM relaxation of the host's own cell in our DFT code (12 atoms): 119 s on 8 vCPUs (AMD EPYC).", "DD-RSH-CAM band edges of the host in our DFT code (12 atoms): 67 s on 8 vCPUs (AMD EPYC).", "HSE06 single point of a reference in our DFT code, 2 runs (2 to 12 atoms): 20 to 61 s each on 8 vCPUs (AMD EPYC).", "r²SCAN single point, with a search for lower states, in our DFT code, 5 runs (96 atoms): 90 to 203 s each on 8 vCPUs (AMD EPYC, Intel Xeon).", "r²SCAN single point of a reference in our DFT code, 2 runs (2 to 12 atoms): 4 to 7 s each on 8 vCPUs (AMD EPYC).", "G₀W₀ of the host in our DFT code (12 atoms): 27 s on 16 vCPUs (AMD EPYC).", "G₀W₀ of a doped supercell in our DFT code, 3 runs (96 atoms): 89 to 120 s each on 16 vCPUs (AMD EPYC)."]}